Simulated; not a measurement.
{"formula": "C13H13IO4S", "space_group": "P-1", "property": "Bader charges", "method": {"name": "r²SCAN+rVV10, with Bader's analysis of the density", "program": "our DFT code", "known_error": "In our tests on over 100 crystals, our DFT code's and VASP's mean charges of an element differed by 0.01 e in the median, and by about 0.3 e at most, in perchlorates, where our DFT code's match a calculation with all the electrons."}, "notes": ["Sites are numbered by element in the order of the structure's list, and are given only where an element's atoms differ by 0.05 e or more.", "A Bader charge is not an oxidation state: in a salt it's usually smaller, and in an alloy it also counts how the atoms share the space.", "Our own script averages the atoms' charges, and gives any maximum of the density on a bond between two like atoms of a non-metal or metalloid to those atoms.", "The values leave out spin–orbit coupling.", "The remaining notes are on the crystal's structure and ground state.", "In a crystal of molecules, the gap in r²SCAN+rVV10 was typically 35 to 45% narrower than by G₀W₀ in our tests."], "values": {"mean_charges_e": {"C": 0.18, "H": 0.08, "O": -1.22, "S": 1.37, "I": 0.1}, "charges_of_unlike_sites_e": {"C1": -0.2, "C2": -0.27, "C3": 0.02, "C4": 0.0, "C5": 0.01, "C6": 0.02, "C7": 0.44, "C8": -0.16, "C9": 0.47, "C10": 1.66, "C11": 0.43, "C12": -0.02, "C13": -0.01, "H1": 0.09, "H2": 0.09, "H3": 0.13, "H4": 0.08, "H5": 0.09, "H6": 0.1, "H7": 0.05, "H8": 0.02, "H9": 0.05, "H10": 0.01, "H11": 0.18, "H12": 0.11, "H13": 0.05, "O1": -1.25, "O2": -1.34, "O3": -1.16, "O4": -1.16}, "mean_basin_volumes_Å3": {"C": 9.5, "H": 6.5, "O": 16.0, "S": 16.8, "I": 44.4}}, "structure": {"cell": {"a": 8.401, "b": 9.696, "c": 9.781, "alpha": 69.79, "beta": 78.08, "gamma": 65.2}, "sites": [["C", "2i", 0.0067, 0.2534, 0.0186], ["C", "2i", 0.021, 0.2214, 0.5757], ["C", "2i", 0.0299, 0.8763, 0.2978], ["C", "2i", 0.0467, 0.733, 0.5594], ["C", "2i", 0.1546, 0.9305, 0.3105], ["C", "2i", 0.1703, 0.7877, 0.5719], ["C", "2i", 0.2198, 0.8861, 0.4463], ["C", "2i", 0.2407, 0.0321, 0.213], ["C", "2i", 0.3479, 0.0425, 0.293], ["C", "2i", 0.3739, 0.3077, 0.2057], ["C", "2i", 0.4001, 0.5503, 0.1762], ["C", "2i", 0.4665, 0.1292, 0.2566], ["C", "2i", 0.4712, 0.3969, 0.7905], ["H", "2i", 0.0058, 0.6657, 0.9219], ["H", "2i", 0.0011, 0.6571, 0.6546], ["H", "2i", 0.0261, 0.0889, 0.805], ["H", "2i", 0.0171, 0.6809, 0.0956], ["H", "2i", 0.0804, 0.8115, 0.9344], ["H", "2i", 0.2244, 0.7555, 0.675], ["H", "2i", 0.2734, 0.5877, 0.2382], ["H", "2i", 0.3434, 0.4396, 0.8497], ["H", "2i", 0.3769, 0.5943, 0.0602], ["H", "2i", 0.4534, 0.4409, 0.6735], ["H", "2i", 0.4353, 0.9042, 0.8326], ["H", "2i", 0.4602, 0.9044, 0.6496], ["H", "2i", 0.479, 0.7325, 0.1757], ["O", "2i", 0.2316, 0.3794, 0.1551], ["O", "2i", 0.2315, 0.9831, 0.9703], ["O", "2i", 0.3356, 0.9556, 0.4358], ["O", "2i", 0.4748, 0.3776, 0.219], ["S", "2i", 0.2306, 0.1124, 0.0229], ["I", "2i", 0.2102, 0.3049, 0.5883]], "relaxed_in": "r²SCAN+rVV10", "starting_structure": "a measured one from the Crystallography Open Database"}, "ground_state": {"method": "r²SCAN+rVV10", "program": "our DFT code", "energy_above_hull_meV_per_atom": 234, "magnetic_order": "none"}, "run_times": {"this_property": ["Our DFT code, r²SCAN+rVV10 single point with Bader charges (64 atoms, 64 k-points): 44 s on 16 vCPUs (AMD EPYC)."]}}